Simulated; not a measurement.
{"formula": "ScIr5", "space_group": "Cmmm", "property": "relaxed structure and formation energy", "method": {"name": "r²SCAN", "program": "dft", "known_error": "On alloys and other crystals with few anions or none in our tests, it missed measured formation enthalpies by 0.05 eV per atom and volumes by 1.5% on average. Its competing phases and elements may have used any of our builds. Put on one zero, their energies agreed within 0.13 meV per atom in nine of ten, but about one magnetic run in fifty ended in another state."}, "notes": ["A learned potential took the relaxation's first steps, and DFT finished it. No distortion of lower symmetry was looked for, except any that an order of spins or orbitals brings, so the crystal may be unstable against one.", "The values with spin–orbit coupling rest on a further run, with no atom moved. All the others leave it out.", "The hull is built from a list of measured and predicted phases of these elements, in the same method. Most of those were relaxed by a learned potential and then loosely by DFT, which in a few left the potential's cell as it was.", "In our tests the cohesive energies of 22 transition metals missed by 0.4 eV per atom on average, and a compound carries its elements' errors in proportion.", "The states at the Fermi level are averaged over about 0.1 eV.", "A label such as Ir1 counts that element's sites, in the structure's order.", "The formation energy is relative to hcp Sc (ferromagnetic in r²SCAN, unlike the real metal; the moments lower that metal by about 40 meV per Sc atom) and fcc Ir.", "Our list of phases has no other structure of this formula, so none was compared."], "structure": {"cell": {"a": 3.876, "b": 11.876, "c": 3.86}, "sites": [["Sc", "2a", 0, 0, 0], ["Ir", "2c", 0.5, 0, 0.5], ["Ir", "4i", 0, 0.3288, 0], ["Ir", "4j", 0, 0.1711, 0.5]], "relaxed_in": "r²SCAN", "before_relaxation": {"source": "a calculated one from the Alexandria database", "space_group": "Cmmm", "cell": {"a": 3.906, "b": 11.946, "c": 3.887}, "sites": [["Sc", "2a", 0, 0, 0], ["Ir", "2c", 0.5, 0, 0.5], ["Ir", "4i", 0, 0.3288, 0], ["Ir", "4j", 0, 0.1708, 0.5]]}}, "values": {"formation_energy_eV_per_atom": -0.425, "energy_above_hull_meV_per_atom": 56, "cohesive_energy_eV_per_atom": 7.03, "band_gap_eV": 0.0, "states_at_fermi_level_per_eV_per_atom": 0.82, "unenhanced_sommerfeld_coefficient_mJ_per_K2_per_mol_of_atoms": 1.94, "density_g_per_cm3": 18.8, "volume_Å3_per_atom": 14.81, "magnetic_order": "none", "formation_energy_with_spin_orbit_eV_per_atom": -0.425, "band_gap_with_spin_orbit_eV": 0.0, "states_at_fermi_level_with_spin_orbit_per_eV_per_atom": 0.77, "dimensions_of_bonding": 3, "is_polar": false, "nearest_neighbours_Å": {"Ir–Ir": 2.69, "Sc–Ir": 2.74}, "neighbours": {"Sc": "12 Ir (4 at 2.74, 4 at 2.80 and 4 at 2.81 Å) [cuboctahedron]", "Ir1": "4 Sc at 2.74 Å and 8 Ir (4 at 2.80 and 4 at 2.81 Å) [cuboctahedron]", "Ir2": "10 Ir (4 at 2.69, 4 at 2.74 and 2 at 2.80 Å) and 2 Sc at 2.81 Å [cuboctahedron]", "Ir3": "10 Ir at 2.69 to 2.81 Å and 2 Sc at 2.80 Å [cuboctahedron]"}, "shortest_distances_of_other_pairs_Å": {"Sc–Sc": 3.86}, "lowest_mixture_of_other_formulas": [{"formula": "ScIr7", "space_group": "Fm-3m", "share_of_atoms": 0.8, "formation_energy_eV_per_atom": -0.389, "structure_is_from": "Alexandria"}, {"formula": "ScIr2", "space_group": "P6_3/mmc", "share_of_atoms": 0.2, "formation_energy_eV_per_atom": -0.848, "structure_is_from": "OQMD"}], "energy_above_that_mixture_meV_per_atom": 56}, "notes_on_the_results": {"notes": ["The ScIr₂ in the mixture lies 37 meV per atom below a measured form, which is in space group Fd-3m (COD 2310175).", "The relaxed crystal is itself among the listed phases, one from Alexandria.", "No lower state came from starting with parallel or opposed spins."]}, "run_times": {"relaxation_and_ground_state": ["The learned potential PET-MAD, first guess at the structure, which DFT may not use (6 atoms): 13 s on 4 vCPUs (AMD EPYC).", "r²SCAN single point, 21 runs: from 8 s (6 atoms, 120 k-points, spin-polarised) to 35 s (12 atoms, 200 k-points, spin-polarised, light settings) on 4 vCPUs (AMD EPYC), summing to 5.3 min.", "r²SCAN relaxation (6 atoms, 400 k-points, 5 steps): 16 s on 4 vCPUs (AMD EPYC).", "r²SCAN relaxation (6 atoms, 972 k-points, 4 steps): 11 s on 16 vCPUs (AMD EPYC).", "r²SCAN single point with band energies (6 atoms, 480 k-points, bands at 375 k-points): 5 s on 16 vCPUs (AMD EPYC).", "r²SCAN single point with density of states (6 atoms, 256 k-points, 2,048-point k-mesh for the density of states): 17 s on 4 vCPUs (AMD EPYC).", "r²SCAN+SOC single point with density of states (6 atoms, 256 k-points, 2,048-point k-mesh for the density of states): 17 s on 16 vCPUs (AMD EPYC).", "Together these used 33 vCPU-minutes."]}}